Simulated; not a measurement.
{"formula": "Sr2BiGaS5", "space_group": "Cmc2_1", "property": "band gap", "method": {"name": "HSE06, without phonons or spin–orbit coupling, but for the values that name the coupling", "program": "dft", "known_error": "In our tests on 150 semiconductors to which it gave 1 to 4 eV, HSE06 missed the measured gap by 0.3 eV on average, and was up to about 1 eV too narrow in ionic ones."}, "notes": ["HSE06's band edges were sought on its k-mesh, at points where the ground state's bands lie at or near their edges, and where its own levels pointed to a narrower gap. So a place that symmetry doesn't fix is usually taken from those bands, and is only rough.", "The change that spin–orbit coupling makes to the gap is from HSE06 made self-consistent with it.", "In our tests on 16 gaps under 4 eV, HSE06 with the coupling was 0.2 eV narrower than measured on average, and it can be 1 eV narrower in an ionic crystal.", "Coordinates of k are in the reciprocal axes of the conventional cell."], "values": {"band_gap_eV": 2.29, "gap_type": "indirect", "valence_top_at": "near k = (0.2, 1, 0)", "conduction_bottom_at": "Γ", "least_direct_gap_eV": 2.63, "least_direct_gap_at": "Γ", "band_gap_with_spin_orbit_eV": 2.15, "least_direct_gap_with_spin_orbit_eV": 2.47}, "structure": {"cell": {"a": 3.958, "b": 17.678, "c": 12.447}, "sites": [["Sr", "4a", 0, 0.1125, 0], ["Sr", "4a", 0, 0.1258, 0.3531], ["Bi", "4a", 0, 0.2044, 0.6498], ["Ga", "4a", 0, 0.4492, 0.2617], ["S", "4a", 0, 0.0275, 0.6642], ["S", "4a", 0, 0.2875, 0.9975], ["S", "4a", 0, 0.3242, 0.3153], ["S", "4a", 0, 0.3506, 0.6747], ["S", "4a", 0, 0.4922, 0.9203]], "relaxed_in": "r²SCAN+rVV10", "starting_structure": "a calculated one from the Alexandria database"}, "ground_state": {"method": "r²SCAN+rVV10", "program": "dft", "energy_above_hull_meV_per_atom": 4, "band_gap_eV": 1.78, "band_gap_with_spin_orbit_eV": 1.69, "magnetic_order": "none"}, "run_times": {"this_property": ["HSE06 single point with band energies (18 atoms, 24 k-points, bands at 3 k-points): 64 s on 16 vCPUs (AMD EPYC).", "HSE06 single point (18 atoms, 10 k-points): 19 s on 16 vCPUs (AMD EPYC).", "HSE06+SOC single point (18 atoms, 10 k-points): 88 s on 16 vCPUs (AMD EPYC).", "Together these used 46 vCPU-minutes."]}}